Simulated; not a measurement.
{"formula": "Li3AuO3", "space_group": "P4_2/mnm", "property": "Seebeck coefficient against doping and temperature", "of": {"carriers": "electrons"}, "method": {"name": "Boltzmann equation at a constant relaxation time, on HSE06's bands with spin–orbit coupling, as our own script fitted them to its levels and r²SCAN's", "program": "The DFT code and BoltzTraP2 26.3.1", "known_error": "In our only tests with gaps over 1 eV in r²SCAN, on three oxides and TiCoSb, whose gaps reach 2.2 eV, it fell short of all 14 measured coefficients, typically by a third. Our checks add no k-points between the lines that a note describes, so a value can occasionally be off by several times what they show, above all where many bands cross near an edge, as in a supercell."}, "notes": ["Each mass is that of one parabolic band with as many electrons and the same conductivity or Seebeck coefficient.", "The values without an axis are for grains of all orientations side by side.", "While one sign of carrier conducts, the coefficient depends on how the relaxation time changes with energy, and not on its length. The second set of values has scattering in proportion to the density of states, which in doped crystals missed measurements by more, nearly always falling short, and sometimes had the wrong sign.", "The highest power factor is sought among the dopings of 10¹⁷ to 10²¹ per cm³ that give the coefficient the carriers' own sign, and leave the Fermi level within 0.5 eV of the gap.", "Doping only moves the Fermi level in the static crystal's bands, which is crude at 10²¹ per cm³. Phonon drag and polarons are left out, and whether the crystal can be so doped or so heated isn't calculated.", "The remaining notes are on the crystal's structure and ground state.", "In our tests on compounds of Rh, Ir, Pd, Pt or Au with oxygen or a halogen, the gap in r²SCAN was typically 30 to 50% narrower than HSE06's, which may itself be too wide."], "values": {"net_doping_per_cm3": [1e+18, 1e+19, 1e+20, 1e+21], "seebeck_coefficient_microvolt_per_K": {"300 K": [-625, -428, -236, -86], "600 K": [-726, -528, -331, -149], "900 K": [-775, -576, -379, -186]}, "seebeck_coefficient_with_scattering_by_density_of_states_microvolt_per_K": {"300 K": [-564, -366, -176, -21], "600 K": [-660, -462, -265, -84], "900 K": [-723, -525, -328, -140]}, "seebeck_coefficient_by_axis_microvolt_per_K": {"a": {"300 K": [-626, -429, -237, -88], "600 K": [-728, -530, -333, -151], "900 K": [-776, -578, -380, -187]}, "c": {"300 K": [-612, -414, -222, -62], "600 K": [-700, -502, -305, -118], "900 K": [-748, -550, -352, -158]}}, "conductivity_over_relaxation_time_1e18_per_ohm_m_s": {"300 K": [0.018, 0.18, 1.7, 13], "600 K": [0.011, 0.11, 1.1, 8.7], "900 K": [0.0073, 0.073, 0.72, 6.2]}, "conductivity_over_relaxation_time_by_axis_1e18_per_ohm_m_s": {"a": {"300 K": [0.024, 0.24, 2.4, 18], "600 K": [0.016, 0.16, 1.5, 12], "900 K": [0.01, 0.1, 1.0, 8.8]}, "c": {"300 K": [0.0043, 0.043, 0.41, 2.6], "600 K": [0.0023, 0.023, 0.22, 1.6], "900 K": [0.0013, 0.013, 0.13, 1.0]}}, "fermi_level_above_the_conduction_band_bottom_eV": {"300 K": [-0.12, -0.06, 0.0, 0.1], "600 K": [-0.32, -0.2, -0.08, 0.06], "900 K": [-0.55, -0.37, -0.19, 0.0]}, "conductivity_mass_in_electron_masses": {"300 K": [1.6, 1.6, 1.6, 2.2], "600 K": [2.5, 2.5, 2.6, 3.2], "900 K": [3.8, 3.8, 3.9, 4.5]}, "seebeck_mass_in_electron_masses": {"300 K": [2.8, 2.8, 2.8, 3.0], "600 K": [3.0, 3.0, 3.0, 3.0], "900 K": [2.9, 2.9, 2.9, 2.8]}, "highest_power_factor_over_relaxation_time_1e10_W_per_m_K2_s": {"300 K": 12, "600 K": 20, "900 K": 21}, "doping_at_that_power_factor_per_cm3": {"300 K": 3e+20, "600 K": 7e+20, "900 K": 9e+20}, "seebeck_coefficient_at_that_power_factor_microvolt_per_K": {"300 K": -149, "600 K": -178, "900 K": -192}, "gap_of_these_bands_eV": 3.65}, "structure": {"cell": {"a": 9.11, "c": 3.56}, "sites": [["Li", "4f", 0.1674, 0.1674, 0], ["Li", "8i", 0.1411, 0.5917, 0], ["Au", "4f", 0.3819, 0.3819, 0], ["O", "4g", 0.3931, 0.6069, 0], ["O", "8i", 0.1636, 0.381, 0]], "relaxed_in": "r²SCAN", "starting_structure": "a measured one from the Crystallography Open Database"}, "ground_state": {"method": "r²SCAN", "program": "dft", "energy_above_hull_meV_per_atom": 0, "magnetic_order": "none"}, "notes_on_the_results": {"notes": ["The bands are r²SCAN's, corrected by a fit to HSE06's own levels at 36 k-points. Near the edges the fit misses a point that is left out of it by about 3 meV, on average.", "The bands have a gap of 3.65 eV, against a gap of 2.35 eV in r²SCAN with spin–orbit coupling.", "Within 0.3 eV of their bottom, the conduction bands have minima at A (one valley, shared by 2 bands). Valleys with a barrier of under 15 meV between them count as one. Where two bands cross, the interpolation can make the crossing look like a valley.", "The sums count the calculated bands' states within 1.2 eV of the band edges, with BoltzTraP2's limit on the Fermi function's argument (fd._FD_XMAX) set to 60. For the second set, our script finds the mean squared velocity at each energy in bins of 0.005 meV, on up to eight randomly shifted k-meshes.", "BoltzTraP2 interpolated the bands from 198 k-points that symmetry leaves distinct, and misses further points near the edges by about 1 meV. The crystal's lattice planes lie up to 9.1 Å apart, so each k-point near a band edge was put on a line of 12 across the zone, at right angles to those planes. As a check, the sums were repeated with lines of half as many, with other random shifts. That changes the given tables of Seebeck coefficients and conductivities by 2% or less, with a coefficient's size taken as at least 86 μV/K and at most 500."]}, "run_times": {"this_property": ["r²SCAN+SOC single point with band energies, 4 runs (28 atoms, 32 k-points): from 6 s (bands at 4 k-points) to 44 s (bands at 24 k-points) on 16 vCPUs, summing to 91 s.", "Gaussian-process model of a hybrid's correction to the bands, 3 runs: 1 to 2 s each on 4 vCPUs (AMD EPYC), summing to 4 s.", "HSE06+SOC single point with band energies, 3 runs (28 atoms, 12 k-points, light settings): from 67 s (bands at 9 k-points) to 94 s (bands at 12 k-points) on 32 vCPUs (Intel Xeon), summing to 4.1 min.", "r²SCAN+SOC single point with band energies, 2 runs (28 atoms, 32 k-points, bands at 74 k-points): 53 to 97 s each on 16 vCPUs (Intel Xeon).", "BoltzTraP2, band interpolation and Boltzmann transport, 2 runs (28 atoms, 18 bands): 23 s (94 irreducible k-points) and 25 s (198 irreducible k-points) on 4 vCPUs (AMD EPYC).", "BoltzTraP2, band interpolation and search for valleys (28 atoms, 18 bands, 56 irreducible k-points): 4 s on 4 vCPUs (AMD EPYC).", "Together these used 3.3 vCPU-hours."]}}